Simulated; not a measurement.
{"formula": "Rb3Ba2UTe6", "space_group": "C2/m", "property": "band gap", "method": {"name": "HSE06, without phonons or spin–orbit coupling", "program": "dft", "known_error": "We have no test on such magnets, and in our tests on four magnetic dioxides of actinides HSE06 missed the measured gap by 0.3 eV on average."}, "notes": ["Whether the gap is direct is judged in the zone of the magnetic cell, which is twice as large as the crystal's primitive cell and folds its bands.", "Spin–orbit coupling, which is left out, splits a partly filled f shell, and may change this gap markedly.", "The remaining notes are on the crystal's structure and ground state.", "A partly filled 5f shell has several states in r²SCAN, and a calculation can end in one that is up to 0.1 eV per atom above the lowest, with another gap and another ranking of the magnetic orders.", "The ground state's moments on uranium are the spins alone, without the orbital moments that spin–orbit coupling brings. The real moments on uranium, and their order, may be quite different, or they may vanish.", "r²SCAN+rVV10 can choose the wrong magnetic order, or give one to a crystal that really has none."], "structure": {"cell": {"a": 8.421, "b": 14.537, "c": 8.778, "beta": 108.76}, "sites": [["Rb", "2a", 0, 0, 0], ["Rb", "4g", 0, 0.3233, 0], ["Ba", "4h", 0, 0.1653, 0.5], ["U", "2d", 0, 0.5, 0.5], ["Te", "4i", 0.2807, 0, 0.7137], ["Te", "8j", 0.2174, 0.3524, 0.7107]], "relaxed_in": "r²SCAN+rVV10", "starting_structure": "a calculated one from the Alexandria database"}, "values": {"band_gap_eV": 1.41, "gap_type": "indirect, but nearly direct", "least_direct_gap_eV": 1.42, "band_gap_with_spin_orbit_eV": null}, "ground_state": {"method": "r²SCAN+rVV10", "program": "dft", "energy_above_hull_meV_per_atom": 5, "band_gap_eV": 0.96, "band_gap_with_spin_orbit_eV": 0.92, "magnetic_order": "antiferromagnetic"}, "notes_on_the_results": {"notes": ["HSE06 with spin–orbit coupling isn't set up here for magnets. The change that the coupling makes in r²SCAN+rVV10 would leave a gap of 1.38 eV, but what it does to this partly filled shell there needn't hold in HSE06."]}, "run_times": {"this_property": ["HSE06 single point with band energies, 2 runs (24 atoms, 9 k-points, bands at 7 k-points, spin-polarised): 12 to 28 min each on 32 vCPUs.", "PBEsol+U single point, 2 runs (24 atoms, 3 k-points, spin-polarised): 29 to 82 s each on 4 vCPUs (Intel Xeon).", "PBEsol+U search for the lowest filling of the orbitals (24 atoms, 3 k-points, spin-polarised, light settings): 2.8 min on 4 vCPUs (Intel Xeon).", "Together these used 22 vCPU-hours."]}}